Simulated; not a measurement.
{"material": "amorphous Ge₃₂As₇Se₆₁", "family": "infrared chalcogenide glasses", "design": {"base": "Se", "second": "Ge", "second_percent": 32, "third": "As", "third_percent": 7, "fourth": null, "fourth_percent": 0}, "nominal_atomic_percent": {"As": 7.0, "Ge": 32.0, "Se": 61.0}, "method": "One cell of this glass, which learned potentials quenched from the melt and DFT then relaxed. One cell's values scatter about the glass's. The melts were cooled under a load, which was chosen to bring six trial glasses near their measured densities. So fast a quench leaves more disorder than a real glass has, and the composition may really crystallise or unmix. VASP then calculated the cells in r²SCAN+rVV10 at one k-point, without spin. A cell counts as relaxed if no force is over 0.15 eV/Å. A learned potential proposes how the ions follow a strain or a field, and directions in which it slides are pinned. That can leave one cell's modulus a fifth too high. The moduli are Voigt's averages, an upper bound. Neighbours are counted within 0.4 Å of the sum of their covalent radii but not across four-membered rings, and their means are over the atoms. The mean bond length averages each kind of bond's median. The formation energy is from the elements' crystals and molecules, whose runs had their own cutoff and k-meshes, with no correction. The electrons' responses are plain r²SCAN's. The spectrum is of independent electrons on a finer mesh, with the empty bands raised by HSE06's shift. Tauc's line is fitted where α is 100,000 to 400,000 per cm. The index is at 1550 nm, from that spectrum alone. The index leaves out the defects' absorption, below the Tauc gap or under 0.25 eV in r²SCAN. A nearly gapless cell's index can be a fifth from the others'.", "check_against_measurements": {"summary": "Against measurements on chalcogenide films and glasses, this method's mean error, and its root-mean-square error in a change, were: density 3% low and 4% (32 cases, and 1 with no value); Young's modulus 14% low and 20% (32 cases); index 7% high and 11% (18 cases); dielectric constant κ 4% high and 24% (8 cases, and 2 with no value); Tauc gap 22% low and 29% (27 cases). Over amorphous materials of all sorts, they were 1% high and 2% for 50 bond lengths, and 1% high and 13% for 53 coordination numbers. Between like materials the Tauc gap did no better than predicting no change. There were too few cases to judge dielectric constant κ. No formation energy or thermal conductivity was compared.", "properties": {"density": {"bar": "met", "least_change_taken_as_resolved": "10%"}, "Young's modulus": {"bar": "missed, with an error in a change of 20%, against a bar of 13% and 44% for predicting no change", "least_change_taken_as_resolved": "22%"}, "refractive index": {"bar": "missed, with an error in a change of 11%, against a bar of 3.5% and 22% for predicting no change", "least_change_taken_as_resolved": "13%"}, "mean bond length": {"bar": "missed, with an error in a change of 2.7% among films, against a bar of 2% and 22% for predicting no change", "least_change_taken_as_resolved": "4%"}, "mean coordination number": {"bar": "missed, with an error in a change of 13% (15% among films), against a bar of 10% and 69% for predicting no change", "least_change_taken_as_resolved": "17%"}}, "failed": {"Tauc gap, between like materials": "an error in a change of 29%, against a bar of 9% and 24% for predicting no change"}}, "atoms_in_the_cell": {"As": 6, "Ge": 32, "Se": 61}, "density_g_per_cm3": 4.204, "youngs_modulus_gpa": 16.319, "mean_coordination": 2.707, "mean_bond_length_angstrom": 2.393, "formation_energy_ev_per_atom": -0.17, "bulk_modulus_gpa": 12.558, "shear_modulus_gpa": 6.357, "failures": [], "structure_from_the_learned_potential": {"cubic_cell_side_angstrom": 14.305, "positions_angstrom": {"As": [[3.486, 14.12, 10.836], [13.373, 11.86, 2.711], [10.023, 5.141, 13.293], [8.216, 3.494, 13.329], [3.423, 5.995, 1.771], [12.014, 9.829, 1.656]], "Ge": [[13.815, 5.035, 4.897], [0.061, 10.74, 6.24], [2.395, 5.784, 4.066], [11.15, 10.133, 5.115], [2.285, 11.218, 8.938], [4.835, 5.48, 12.304], [7.665, 6.879, 9.363], [4.327, 2.405, 13.635], [14.302, 2.878, 12.804], [6.156, 9.907, 9.409], [6.534, 0.621, 6.227], [10.772, 11.743, 13.168], [11.931, 0.897, 10.396], [9.749, 1.736, 7.46], [1.946, 0.827, 1.662], [6.355, 14.291, 2.605], [4.846, 2.6, 9.115], [5.704, 6.38, 4.208], [12.379, 0.361, 0.148], [13.589, 12.954, 9.023], [8.048, 8.624, 6.419], [13.681, 5.968, 11.916], [2.252, 4.733, 10.126], [3.567, 11.698, 0.373], [11.048, 8.255, 12.692], [4.851, 12.069, 11.335], [11.295, 3.664, 5.743], [4.278, 13.365, 3.621], [2.35, 8.095, 13.428], [8.233, 3.689, 3.864], [5.684, 4.733, 10.068], [8.701, 13.863, 0.693]], "Se": [[12.469, 9.529, 7.006], [7.673, 12.345, 2.201], [13.953, 1.607, 1.485], [6.903, 1.137, 0.615], [11.907, 4.379, 3.588], [3.416, 2.644, 1.621], [5.489, 6.469, 8.49], [2.133, 9.84, 7.028], [0.579, 10.533, 3.92], [5.631, 0.893, 10.579], [7.372, 8.596, 10.957], [9.463, 7.601, 8.007], [8.213, 14.28, 7.791], [5.652, 11.612, 13.514], [7.828, 1.092, 4.228], [5.848, 4.064, 3.695], [12.802, 4.916, 7.045], [9.523, 3.851, 0.975], [8.067, 4.738, 10.245], [9.111, 7.333, 13.727], [11.712, 6.836, 10.9], [3.1, 13.403, 8.563], [2.785, 4.336, 12.661], [2.381, 13.721, 14.112], [1.414, 3.664, 4.578], [10.863, 10.226, 11.391], [2.11, 14.292, 3.88], [14.119, 4.151, 10.444], [6.06, 4.477, 14.127], [14.158, 13.048, 6.728], [10.564, 2.617, 9.528], [11.783, 1.897, 12.651], [14.222, 0.785, 9.854], [11.347, 8.417, 3.454], [8.925, 10.68, 5.689], [1.896, 10.459, 13.533], [5.891, 9.412, 7.098], [0.243, 11.12, 10.167], [8.987, 3.859, 6.526], [0.999, 7.673, 11.498], [7.943, 6.983, 4.695], [11.561, 12.263, 4.144], [5.443, 2.635, 6.785], [12.915, 8.453, 14.228], [3.826, 9.97, 10.375], [5.112, 7.619, 2.299], [3.904, 6.534, 5.741], [10.67, 0.358, 1.782], [2.525, 2.516, 9.067], [6.74, 12.127, 9.863], [0.431, 7.129, 4.381], [4.653, 7.794, 12.907], [13.509, 4.9, 13.984], [11.244, 13.069, 9.584], [12.985, 12.598, 13.465], [1.548, 7.358, 1.2], [11.513, 1.3, 5.966], [9.95, 10.608, 0.801], [4.068, 11.179, 2.642], [9.072, 13.326, 12.728], [5.26, 12.929, 5.756]]}}, "structure_relaxed_by_dft": {"cubic_cell_side_angstrom": 14.42, "positions_angstrom": {"As": [[3.347, 14.176, 10.619], [13.068, 12.391, 3.055], [10.15, 5.339, 13.741], [8.326, 3.693, 13.709], [3.039, 6.065, 1.785], [12.522, 10.254, 1.918]], "Ge": [[13.724, 5.177, 5.062], [14.384, 10.909, 6.278], [2.159, 6.0, 4.145], [11.041, 10.414, 5.32], [2.364, 11.231, 8.885], [5.138, 6.058, 12.332], [7.705, 6.679, 9.352], [4.558, 2.878, 13.445], [0.398, 2.87, 12.664], [6.055, 9.801, 9.395], [6.505, 0.312, 6.081], [11.077, 11.758, 13.28], [12.096, 0.912, 10.433], [9.673, 1.657, 7.618], [2.151, 0.938, 1.462], [6.524, 14.328, 2.42], [5.362, 2.29, 9.107], [5.523, 6.355, 4.305], [12.686, 0.409, 0.064], [13.84, 13.188, 9.041], [7.957, 8.55, 6.465], [13.759, 6.362, 12.629], [2.42, 4.788, 10.269], [3.528, 11.92, 0.12], [11.118, 8.199, 12.655], [4.773, 12.151, 11.242], [11.228, 3.725, 5.994], [4.459, 13.361, 3.389], [2.344, 8.39, 13.611], [8.002, 3.711, 4.073], [6.002, 4.37, 10.448], [8.948, 13.99, 0.538]], "Se": [[12.463, 9.797, 7.143], [7.98, 12.472, 2.1], [14.213, 1.595, 1.509], [7.059, 1.064, 0.433], [11.788, 4.451, 3.823], [3.648, 2.711, 1.428], [5.705, 5.851, 8.469], [1.93, 9.803, 7.056], [0.427, 10.956, 3.975], [5.605, 0.512, 10.841], [7.328, 8.492, 10.861], [9.447, 7.428, 7.908], [8.14, 14.284, 7.787], [5.623, 11.793, 13.43], [7.824, 1.089, 4.176], [5.631, 3.991, 4.224], [12.762, 5.002, 7.247], [9.459, 4.187, 1.33], [8.418, 4.847, 10.58], [9.033, 7.46, 13.596], [11.936, 6.585, 11.078], [3.32, 13.316, 8.324], [3.037, 4.814, 12.821], [2.432, 13.986, 13.968], [1.221, 3.844, 4.639], [11.12, 10.255, 11.455], [2.407, 0.068, 3.687], [0.018, 4.239, 10.647], [6.197, 4.772, 14.295], [14.332, 13.212, 6.752], [10.361, 2.388, 9.786], [12.198, 1.952, 12.666], [14.302, 1.038, 9.587], [11.41, 8.895, 3.538], [8.777, 10.696, 5.973], [1.77, 10.707, 13.541], [5.751, 9.115, 7.147], [0.441, 11.448, 10.272], [8.909, 3.803, 6.765], [1.183, 7.592, 11.687], [7.755, 7.206, 4.508], [11.33, 12.635, 4.629], [4.741, 1.626, 6.784], [12.827, 7.966, 14.244], [3.774, 9.864, 10.362], [5.011, 7.386, 2.26], [3.7, 6.759, 5.786], [10.89, 0.443, 1.628], [2.953, 2.485, 9.431], [6.68, 12.02, 9.791], [0.174, 7.298, 4.517], [4.664, 8.272, 13.41], [14.007, 4.621, 14.202], [11.536, 13.136, 9.735], [13.278, 12.716, 13.588], [1.452, 7.811, 1.31], [11.521, 1.369, 6.181], [10.385, 10.684, 0.831], [4.06, 11.261, 2.342], [9.361, 13.33, 12.736], [5.573, 12.619, 5.367]]}}, "run_times": ["melt and quench on a learned NEP in LAMMPS, and an anneal on PET-MAD-S 1.6, 6 runs (96 to 101 atoms): 981 to 1,167 s each on 4 vCPUs (AMD EPYC).", "r²SCAN+rVV10 relaxation in VASP, 6 runs (96 to 101 atoms): 564 to 1,527 s each on 16 vCPUs (AMD EPYC, Intel Xeon).", "r²SCAN response to a field in VASP, 4 runs (96 to 101 atoms): 1,035 to 2,785 s each on 16 vCPUs (AMD EPYC, Intel Xeon).", "r²SCAN+rVV10 force constants in VASP, 4 runs (96 to 101 atoms): 397 to 857 s each on 16 vCPUs (Intel Xeon).", "r²SCAN+rVV10 elastic constants in VASP, 6 runs (96 to 101 atoms): 671 to 1,876 s each on 16 vCPUs (AMD EPYC, Intel Xeon).", "HSE06 levels in VASP, 4 runs (96 to 101 atoms): 139 to 244 s each on 16 vCPUs (AMD EPYC, Intel Xeon).", "r²SCAN optical spectrum in VASP, 4 runs (96 to 101 atoms): 354 to 912 s each on 16 vCPUs (AMD EPYC, Intel Xeon)."]}